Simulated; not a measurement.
{"material": "GaSe-type Ga₂SSe (Se–Ga–Ga–S from the bottom) on PtSe₂, antiparallel", "series": ["One layer on PtSe₂, antiparallel, on a common lattice: the upper layer changes", "GaSe-type Ga₂SSe (Se–Ga–Ga–S from the bottom) on one layer, antiparallel, on a common lattice: the lower layer changes"], "method": "Plane-wave PAW DFT in VASP, with static nuclei and a dipole correction, for a free-standing stack. It's relaxed in r²SCAN+rVV10 at 480 eV and 12×12 k-points, and again in each of rev-vdW-DF2, optB86b-vdW and LDA, on that method's own lattice. The layers are strained to one lattice, at which their tensions cancel, so there is no moiré. HSE06-D3(BJ) gives single points on the r²SCAN+rVV10 structures, at 350 eV and 9×9 k-points. Levels are generalised Kohn–Sham ones, on the mesh and the lines of symmetry, or for HSE06 on its mesh and at the main method's edges and valleys. Spin–orbit coupling is left out unless it's named, and starts with spin were tried in r²SCAN+rVV10. Each layer's type of structure is assumed, and it may never have been made in that form. The whole upper layer is shifted along the cell's long diagonal, and at each shift only its mean place in the plane is held. Each stacking keeps its symmetry, which in the hollows is threefold. Barriers and stresses are read from a Fourier series through those energies and slopes. Real bilayers switch by moving their walls, so the barrier gives no coercive field. The FFT grids are set by hand, so that compared runs share them, and VASP warns wherever one is under its accurate size.", "definitions": "In the eclipsed stacking the facing anions lie over each other, and the hollow ones are a third and two thirds of the cell's long diagonal from it. A stacking's letters are its planes' sites from the bottom, with capitals for the anions and a space between layers. Two layers are parallel if the sites run the same way from the first plane of each to its second. The binding energy is against the layers alone on the same lattice, per area of one interface, and a spacing is between the facing planes of atoms. The potential's step is the electrostatic potential in the vacuum above less that below, and so is positive where the dipole points up. An electron's vacuum level is that much higher below than above. The polarisation is the dipole per area, which is ε₀ times the step. The moved electrons are those that cross the middle of a gap as the layers are put together.", "known_errors": ["Against measurements, r²SCAN+rVV10's mean absolute error, as a share of their mean, is 16% for the steps of BN's and four dichalcogenides' parallel stacks of 2 to 6 layers (chiefly Wang et al., arXiv:2108.07659, and Cao et al., arXiv:2407.20303; 14 values, mostly too low; 18% in changes between like cases, with 13 of 16 the right way; mark met); 2.8% for a BN bilayer's steps up to 1.7 GPa (arXiv:2609.30491; 5 values, mostly too high; 13% in changes between like cases, with 10 of 10 the right way; mark met); 6% for the splittings at K between the layers of WSe₂ (2 values; 36% in changes between like cases, with 1 of 1 the right way; mark met); 7% for bilayers' shear modes (10 values, mostly too low; 29% in changes between like cases, with 4 of 4 the right way; mark met); 6% for their breathing modes (7 values, mostly too low; 48% in changes between like cases, with 5 of 5 the right way; mark met); 51% for a shear wall's width in WS₂ (Weston et al., arXiv:1911.12664, who don't define it; 1 value, too high; mark missed); 0.3% for hexagonal layers' lattice constants, against their bulk crystals' (11 values, mostly too high; 2.2% in changes between like cases, with 53 of 53 the right way; mark met); 1.6% for the distances between layers' middles, against their bulk crystals' (13 values, mostly too high; 3.4% in changes between like cases, with 67 of 67 the right way; mark met). The marks are our own, and were set beforehand.", "Barriers and binding energies weren't checked against measurements. In an early sample of these bilayers, the bridge's energy differs from the RPA's by 6% (40 cases, and 30% at worst) in r²SCAN+rVV10, and by 77% (40 cases, mostly above, and 124% at worst) in HSE06-D3(BJ). Neither the RPA nor HSE06-D3(BJ) has its own spacings, on which that energy depends steeply.", "The LDA has no long-range dispersion. Its binding energies in an early sample of bilayers differ from r²SCAN+rVV10's by 34% (144 cases, mostly below, and 50% at worst).", "In an early sample, Quantum ESPRESSO differs from VASP by 7% (47 cases, mostly below, and at worst −9.9 against +1.9 mV) in the step, and 11% (56 cases, mostly below, and 18% at worst) in the bridge's energy. Each such percentage is the sum of the differences' sizes over the sum of the values'. A later case can differ by more than the sample's worst.", "A Janus layer's own step differs between the codes through Quantum ESPRESSO's potentials, which were made for PBE. In one MoSSe layer its step is 11% under VASP's with PseudoDojo's and 5% over with SG15's, while harder potentials move VASP's by under 2%.", "Band edges and gaps weren't checked against measurements. These methods' gaps, HSE06's included, are usually under a free layer's quasiparticle gap."], "doubts": ["Some of these results are doubtful; see the notes after them."], "layers_from_the_bottom": [{"layer": "PtSe₂", "structure": "octahedral (T)", "r²SCAN+rVV10": {"own_lattice_constant_A": 3.687, "strain_percent": -0.32, "size_of_its_own_step_V": 0.0}}, {"layer": "GaSe-type Ga₂SSe (Se–Ga–Ga–S from the bottom)", "structure": "of GaSe's type", "r²SCAN+rVV10": {"own_lattice_constant_A": 3.664, "strain_percent": 0.31, "size_of_its_own_step_V": 0.214}}], "symmetry": "The two hollow stackings aren't related by symmetry, so they can differ in energy, and their dipoles needn't be opposite.", "lattice_constant_A": {"r²SCAN+rVV10": 3.675, "rev-vdW-DF2": 3.702, "optB86b-vdW": 3.696, "LDA": 3.648}, "binding_energy_in_the_lower_hollow_meV_per_A2": {"r²SCAN+rVV10": 16.88, "LDA": 11.27}, "stackings": {"first hollow": {"sites": "AbC AccA", "spacing_A": {"r²SCAN+rVV10": 3.209, "rev-vdW-DF2": 3.072, "optB86b-vdW": 3.077, "LDA": 2.933}, "potential's_step_mV": {"r²SCAN+rVV10": -16.1, "rev-vdW-DF2": -15.6, "optB86b-vdW": -24.1, "LDA": 64.1, "HSE06-D3(BJ)": -46.0}, "upward_force_left_on_the_upper_layer_eV_per_A_per_cell": {"HSE06-D3(BJ)": -0.119}, "electrons_moved_up_1e12_per_cm2": {"r²SCAN+rVV10": [-5.74]}, "shear_mode_of_rigid_layers_per_cm": {"r²SCAN+rVV10": 14.1, "optB86b-vdW": 15.2, "LDA": 17.0}, "breathing_mode_of_rigid_layers_per_cm": {"r²SCAN+rVV10": 24.6, "rev-vdW-DF2": 25.5, "optB86b-vdW": 25.5, "LDA": 26.5}, "gap_eV": {"r²SCAN+rVV10": 1.444, "rev-vdW-DF2": 1.162, "rev-vdW-DF2 with spin–orbit coupling": 1.062, "optB86b-vdW": 1.186, "LDA": 1.137, "HSE06": 1.877}, "valence_and_conduction_edges_against_the_vacuum_above_eV": {"r²SCAN+rVV10": [-5.808, -4.364], "rev-vdW-DF2": [-5.694, -4.532], "rev-vdW-DF2 with spin–orbit coupling": [-5.596, -4.533], "optB86b-vdW": [-5.66, -4.474], "LDA": [-5.531, -4.394], "HSE06": [-6.051, -4.174]}, "their_places": {"r²SCAN+rVV10": ["0.21 of the way from Γ to K, with 63% and 37% on the layers from the bottom", "0.48 of the way from Γ to M, with 95% and 5% on the layers from the bottom"], "rev-vdW-DF2 with spin–orbit coupling": ["0.25 of the way from Γ to K, with 73% and 27% on the layers from the bottom", "0.48 of the way from Γ to M, with 93% and 7% on the layers from the bottom"], "HSE06": ["0.21 of the way from Γ to K, with 62% and 38% on the layers from the bottom", "0.44 of the way from Γ to M, with 96% and 4% on the layers from the bottom"]}}, "second hollow": {"sites": "AbC BaaB", "energy_over_the_first_hollow_meV_per_cell": {"r²SCAN+rVV10": -3.49, "LDA": -3.68, "HSE06-D3(BJ)": -2.19}, "spacing_A": {"r²SCAN+rVV10": 3.204, "rev-vdW-DF2": 3.086, "optB86b-vdW": 3.09, "LDA": 2.952}, "potential's_step_mV": {"r²SCAN+rVV10": -111.9, "rev-vdW-DF2": -135.7, "optB86b-vdW": -141.6, "LDA": -92.1, "HSE06-D3(BJ)": -136.5}, "upward_force_left_on_the_upper_layer_eV_per_A_per_cell": {"HSE06-D3(BJ)": -0.117}, "electrons_moved_up_1e12_per_cm2": {"r²SCAN+rVV10": [-2.76]}, "shear_mode_of_rigid_layers_per_cm": {"r²SCAN+rVV10": 14.5, "optB86b-vdW": 15.1, "LDA": 16.7}, "breathing_mode_of_rigid_layers_per_cm": {"r²SCAN+rVV10": 25.5, "rev-vdW-DF2": 26.3, "optB86b-vdW": 26.3, "LDA": 27.7}, "gap_eV": {"r²SCAN+rVV10": 1.385, "rev-vdW-DF2": 1.138, "rev-vdW-DF2 with spin–orbit coupling": 1.049, "optB86b-vdW": 1.158, "LDA": 1.047, "HSE06": 1.844}, "valence_and_conduction_edges_against_the_vacuum_above_eV": {"r²SCAN+rVV10": [-5.862, -4.477], "rev-vdW-DF2": [-5.776, -4.638], "rev-vdW-DF2 with spin–orbit coupling": [-5.692, -4.643], "optB86b-vdW": [-5.741, -4.583], "LDA": [-5.637, -4.589], "HSE06": [-6.099, -4.255]}, "their_places": {"r²SCAN+rVV10": ["0.21 of the way from Γ to K, with 58% and 42% on the layers from the bottom", "0.72 of the way from Γ to K, with 98% and 2% on the layers from the bottom"], "rev-vdW-DF2 with spin–orbit coupling": ["0.24 of the way from Γ to K, with 69% and 31% on the layers from the bottom", "0.72 of the way from Γ to K, with 98% and 2% on the layers from the bottom"], "HSE06": ["0.21 of the way from Γ to K, with 58% and 42% on the layers from the bottom", "0.44 of the way from Γ to M, with 96% and 4% on the layers from the bottom"]}}, "bridge": {"sites": "midway between the hollows", "energy_over_the_first_hollow_meV_per_cell": {"r²SCAN+rVV10": 13.99, "LDA": 17.77, "HSE06-D3(BJ)": 26.39}, "spacing_A": {"r²SCAN+rVV10": 3.329, "LDA": 3.098}, "potential's_step_mV": {"r²SCAN+rVV10": -81.0, "LDA": -40.0, "HSE06-D3(BJ)": -106.2}, "upward_force_left_on_the_upper_layer_eV_per_A_per_cell": {"HSE06-D3(BJ)": -0.113}}, "eclipsed": {"sites": "AbC CbbC", "energy_over_the_first_hollow_meV_per_cell": {"r²SCAN+rVV10": 72.77, "LDA": 73.18, "HSE06-D3(BJ)": 131.8}, "spacing_A": {"r²SCAN+rVV10": 3.891, "rev-vdW-DF2": 3.793, "optB86b-vdW": 3.787, "LDA": 3.75}, "potential's_step_mV": {"r²SCAN+rVV10": -154.1, "rev-vdW-DF2": -174.0, "optB86b-vdW": -177.2, "LDA": -139.4, "HSE06-D3(BJ)": -165.6}, "upward_force_left_on_the_upper_layer_eV_per_A_per_cell": {"HSE06-D3(BJ)": -0.094}}}, "sliding_between_the_hollows": {"change_in_the_step_from_the_first_to_the_second_mV": {"r²SCAN+rVV10": -95.7, "rev-vdW-DF2": -120.1, "optB86b-vdW": -117.5, "LDA": -156.2, "HSE06-D3(BJ)": -90.5}, "half_the_change_in_polarisation_pC_per_m": {"r²SCAN+rVV10": 0.424, "rev-vdW-DF2": 0.532, "optB86b-vdW": 0.52, "LDA": 0.692, "HSE06-D3(BJ)": 0.401}, "methods_agree_on_that_change's_sign": "yes", "methods_agree_on_the_lower_hollow": "yes", "barrier_from_the_lower_hollow_meV_per_cell": {"r²SCAN+rVV10": 17.51, "LDA": 21.55}, "barrier_from_the_lower_hollow_meV_per_A2": {"r²SCAN+rVV10": 1.497, "LDA": 1.87}, "barrier_from_the_higher_hollow_meV_per_cell": {"r²SCAN+rVV10": 14.02, "LDA": 17.87}, "largest_shear_stress_out_of_the_lower_hollow_MPa": {"r²SCAN+rVV10": 352.0, "LDA": 431.0}}, "r²SCAN+rVV10_along_the_long_diagonal": {"shift_from_the_eclipsed_stacking_A": [0.0, 1.061, 2.122, 2.652, 3.183, 3.713, 4.244, 5.305], "energy_meV_per_cell": [72.77, 46.0, 0.0, 8.47, 13.99, 5.99, -3.49, 45.14], "spacing_A": [3.891, 3.605, 3.209, 3.277, 3.329, 3.272, 3.204, 3.603], "potential's_step_mV": [-154.1, -112.5, -16.1, -43.7, -81.0, -103.9, -111.9, -127.2]}, "r²SCAN+rVV10_structure_in_the_second_hollow": {"cell_A": [[3.1829, -1.8377, 0.0], [3.1829, 1.8377, 0.0], [0.0, 0.0, 25.0]], "fractional_positions": {"Se": "0.0000 0.0000 0.2890; 0.6667 0.6667 0.3956; 0.3333 0.3333 0.5238", "Pt": "0.3333 0.3333 0.3424", "Ga": "0.0000 0.0000 0.5716; 0.0000 0.0000 0.6691", "S": "0.3333 0.3333 0.7103"}}, "notes_on_the_results": {"doubts": ["At HSE06's coarser settings r²SCAN+rVV10's step in the first hollow is -13.2 mV, in place of -16.1, so HSE06's is rough."]}, "run_times": ["r²SCAN+rVV10 relaxation in VASP, 10 runs (3 to 4 atoms): 47 to 804 s each on 8 vCPUs (AMD EPYC, Intel Xeon).", "r²SCAN+rVV10 relaxation in VASP, 10 runs (4 to 7 atoms): 454 to 2,882 s each on 16 vCPUs (AMD EPYC, Intel Xeon).", "r²SCAN+rVV10 single point and bands in VASP, 2 runs (7 atoms): 289 to 403 s each on 32 vCPUs (AMD EPYC, Intel Xeon).", "r²SCAN+rVV10 single points in VASP, 2 runs (7 atoms): 698 to 887 s each on 16 vCPUs (AMD EPYC, Intel Xeon).", "rev-vdW-DF2 relaxation in VASP, 13 runs (3 to 7 atoms): 28 to 342 s each on 8 vCPUs (AMD EPYC, Intel Xeon).", "rev-vdW-DF2 relaxation in VASP, 5 runs (7 atoms): 275 to 595 s each on 16 vCPUs (AMD EPYC, Intel Xeon).", "rev-vdW-DF2 single point and bands in VASP, 2 runs (7 atoms): 205 to 256 s each on 16 vCPUs (AMD EPYC, Intel Xeon).", "rev-vdW-DF2 single point and bands with spin–orbit coupling in VASP, 2 runs (7 atoms): 530 to 880 s each on 32 vCPUs (AMD EPYC, Intel Xeon).", "rev-vdW-DF2 single points in VASP, 2 runs (7 atoms): 651 to 918 s each on 8 vCPUs (AMD EPYC, Intel Xeon).", "optB86b-vdW relaxation in VASP, 13 runs (3 to 7 atoms): 35 to 386 s each on 8 vCPUs (AMD EPYC, Intel Xeon).", "optB86b-vdW relaxation in VASP, 5 runs (7 atoms): 327 to 407 s each on 16 vCPUs (AMD EPYC, Intel Xeon).", "optB86b-vdW single point and bands in VASP, 2 runs (7 atoms): 129 to 202 s each on 16 vCPUs (AMD EPYC, Intel Xeon).", "optB86b-vdW single points in VASP, 2 runs (7 atoms): 544 to 584 s each on 8 vCPUs (AMD EPYC).", "LDA relaxation in VASP, 13 runs (3 to 7 atoms): 22 to 397 s each on 8 vCPUs (AMD EPYC, Intel Xeon).", "LDA relaxation in VASP, 5 runs (7 atoms): 264 to 543 s each on 16 vCPUs (AMD EPYC, Intel Xeon).", "LDA single point and bands in VASP, 2 runs (7 atoms): 164 to 233 s each on 16 vCPUs (AMD EPYC).", "LDA single points in VASP, 2 runs (7 atoms): 315 to 499 s each on 8 vCPUs (AMD EPYC, Intel Xeon).", "HSE06-D3(BJ) single point in VASP, 4 runs (7 atoms): 1,546 to 2,493 s each on 32 vCPUs (AMD EPYC, Intel Xeon).", "r²SCAN+rVV10 single points with spin in VASP, 2 runs (7 atoms): 318 to 474 s each on 16 vCPUs (AMD EPYC).", "r²SCAN+rVV10 single points of the layers, together and alone, in VASP, 2 runs (7 atoms): 425 to 811 s each on 16 vCPUs (AMD EPYC).", "r²SCAN+rVV10 relaxation in VASP (7 atoms): 1,060 s on 32 vCPUs (AMD EPYC)."]}